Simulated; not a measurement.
{"formula": "SrNi3Rh4O12", "space_group": "Im-3", "property": "orbital make-up of the electronic states", "method": {"name": "r²SCAN+U (U = 2.4 eV on Ni), with Löwdin's projections of the states", "program": "our DFT code", "known_error": "In our tests on eleven compounds of Cr to Ni, VASP's U, which acts on other orbitals than our DFT code's, gave the d states 1 to 9 points more of the valence edge, in one made the lowest empty state another band's, and moved the d states' centre up by up to 0.4 eV and the anion's p down by up to 0.6 in the five where those were compared, while another choice of orbitals often changes a share by 10 to 60% of itself."}, "notes": ["Our DFT code projects the states on free atoms' orbitals, made orthogonal by Löwdin's method, and our own script averages over energy, so counts and shares are approximate.", "A shell's centre is the mean energy of the middle 80% of its filled states, over all its element's atoms, and its marks are the means around their 10% and 90% points. Its count includes its share of the bonds, so a formally empty shell has one too.", "What a shell has below the lowest energy that is counted, as in the 2s bands of N, O and F, is left out, so its count can be short.", "Energies are from the Fermi level, and states are counted down to −12 eV. A shell may have gaps between its marks, so its centre is a mean and needn't be a level. Weight in a distant band can pull a mark far out, and the centre too.", "The U lowers the filled states of the shell that it acts on and raises the empty ones, so these figures depend on its size.", "Densities of states are of both spins, and are converged to about 5%, except beside narrow peaks and in dips. Those at the Fermi level are averaged over about 0.1 eV, so beside a steep edge they take in its tail.", "The rest of the states lies in shells that aren't named, such as most elements' outer s, or in no orbital, as between the atoms. Most metals' empty p shells aren't projected on, so their neighbours' counts and shares take in part of that weight.", "The empty d shell of Sr is projected on for the shares, and not for the counts.", "The d shell of Sr is wide enough to take in part of the neighbours' states, so its weight at the Fermi level can be too high.", "The remaining notes are on the crystal's structure and ground state.", "r²SCAN+U can choose the wrong magnetic order, or give one to a crystal that really has none."], "caution": "The crystal's structure or ground state is in some doubt; see the notes after the results.", "structure": {"cell": {"a": 7.464}, "sites": [["Sr", "2a", 0, 0, 0], ["Ni", "6b", 0, 0.5, 0.5], ["Rh", "8c", 0.25, 0.25, 0.25], ["O", "24g", 0, 0.1777, 0.3117]], "relaxed_in": "r²SCAN+U (U = 2.4 eV on Ni)", "starting_structure": "a calculated one from the Open Quantum Materials Database"}, "values": {"filled_shells": {"Ni 3d": {"electrons_per_atom": 8.1, "centre_eV": -4.16, "lower_mark_eV": -6.6, "upper_mark_eV": -2.3}, "Rh 4d": {"electrons_per_atom": 7.0, "centre_eV": -3.47, "lower_mark_eV": -7.0, "upper_mark_eV": -0.5}, "O 2p": {"electrons_per_atom": 5.0, "centre_eV": -4.27, "lower_mark_eV": -7.0, "upper_mark_eV": -1.2}}, "states_at_the_fermi_level_per_eV_per_atom": 0.36, "mean_states_per_eV_per_atom_in_ranges_from_the_fermi_level": {"−1.5 to 0 eV": 0.59, "−0.3 to 0 eV": 0.53, "0 to 0.3 eV": 0.53, "0 to 1.5 eV": 0.19}, "shares_at_the_fermi_level_percent": {"O 2p": 46, "Rh 4d": 40, "Ni 3d": 9, "the rest": 4}, "states_at_the_fermi_level_per_eV_per_atom_of_its_element": {"Sr 4d": 0.023, "Ni 3d": 0.22, "Rh 4d": 0.73, "O 2p": 0.28}}, "ground_state": {"method": "r²SCAN+U", "program": "our DFT code", "energy_above_hull_meV_per_atom": 87, "magnetic_order": "ferrimagnetic", "kind_of_order_is_decided_in_this_method": false}, "notes_on_the_results": {"notes": ["Within 1.5 eV of the Fermi level the density of states, per eV and atom and averaged over about 0.1 eV, is highest (0.78) at −0.35 eV. It stays above half of that from −1.78 to −0.03 eV, which reaches beyond those 1.5 eV. Unaveraged, it is under 0.002, as in a gap or a very light band, from about +0.53 to +0.88 eV.", "The remaining notes are on the crystal's structure and ground state.", "The magnetic order is undecided, since the lowest states are too close to rank with confidence.", "The electrons with a U may settle in several states, and this is the lowest that a search found in this cell.", "The crystal comes out as a metal with its U, which suits insulators: a U favours moments, and an order of charges or orbitals that would open a gap can be missed.", "The ground state leaves out spin–orbit coupling, which is strong on Rh, and can change or remove the moments, and with them the order and any gap."]}, "run_times": {"this_property": ["Our DFT code, r²SCAN+U single point with density of states, 2 runs (20 atoms, 7×7×7 k-mesh, 13×13×13 k-mesh for the density of states, spin-polarised): 49 to 84 s each on 16 vCPUs.", "Of these, the runs added for the analysis of the shells (methods run: r²SCAN+U) used 13 vCPU-minutes.", "Of these, the runs added for the analysis of the Fermi level (methods run: r²SCAN+U) used 22 vCPU-minutes.", "A calculation may also rest on runs that weren't added for it."]}}